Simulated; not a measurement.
{"formula": "Rb2MoO4", "space_group": "C2/m", "property": "lattice thermal conductivity", "of": {"temperature_K": 600}, "method": {"name": "the phonons' Boltzmann equation with three-phonon, four-phonon and isotope scattering, and wave-like tunnelling between branches, on forces from r²SCAN", "program": "The DFT code, phono3py 4.13 and FourPhonon 1.3, with our own scripts for the force constants", "known_error": "In our tests near 300 K, some in PBEsol, crystals that were too anharmonic for this method or had imaginary modes came out at 0.3 to 4 times the measured value."}, "notes": ["An element's sites are numbered in the order in which the structure lists them.", "Wavevectors q are in the reciprocal axes of the conventional cell.", "The remaining notes are on the crystal's structure and ground state.", "In a wide-gap oxide of Ti, V, Nb, Ta, Mo or W, the gap in r²SCAN is typically 0 to 15% below the measured edge of absorption, by our tests."], "caution": "Some of these results are doubtful; see the notes after them.", "structure": {"cell": {"a": 12.849, "b": 6.233, "c": 7.853, "beta": 115.66}, "sites": [["Rb", "4i", 0.012, 0, 0.2381], ["Rb", "4i", 0.3441, 0, 0.2547], ["Mo", "4i", 0.3258, 0, 0.7783], ["O", "4i", 0.1754, 0, 0.6282], ["O", "4i", 0.4093, 0, 0.6483], ["O", "8j", 0.1421, 0.2682, 0.078]], "relaxed_in": "r²SCAN", "starting_structure": "a measured one from the Crystallography Open Database"}, "values": {"conductivity_W_per_m_K": null}, "ground_state": {"method": "r²SCAN", "program": "dft", "energy_above_hull_meV_per_atom": 0, "magnetic_order": "none"}, "notes_on_the_results": {"notes": ["The conductivity isn't settled, since the calculation gives its phonons a mean width of 37.7% of their frequencies, counting none as over 100%, which is too wide for the method, whose limit is 8%. That width may be the method's error, since the crystal has stiff bonds, with phonons up to 906 cm⁻¹, and where such bonds swing, as in a molecular ion, this method can overstate four-phonon scattering. Without four-phonon scattering, whose calculated rates are unsure once they are so high, the mean width would be 7.1%. The fitted force constants give no imaginary phonon.", "The solution itself came to 0.49 W/(m K), as a mean over directions. That and the figures below may be far off, and count as no values. In our tests, crystals that were too anharmonic mostly came out at 0.4 to 0.9 times their measured conductivities, but CuI at 4 times. The force constants were fitted to the forces in 100 randomly displaced supercells, with Born charges found by perturbation theory with r²SCAN.", "By direction, the solution came to 0.49 W/(m K) along a, 0.49 along b and 0.50 along c.", "The heat capacity is 1.90 MJ/(m³ K). In displacements as large as classical thermal motion's, the cubic forces are 23% of the harmonic ones. The strongest bonds set that figure, which says little of a loosely held atom. Over all the modes, most of which carry little heat, the phonons' widths are on average 37.7% of their frequencies, and would be 7.1% without four-phonon scattering. Four-phonon collisions make 63% of the scattering of those that carry the heat.", "Half of the heat is carried by phonons below 33 cm⁻¹, and nine tenths below 321, in a spectrum that reaches 906 and whose widest gap runs from 363 to 819. Half is carried by free paths of over 1.0 nm, in modes that hold 1.1% of the heat capacity. Half is carried by phonons that are faster than 1.7 km/s, and half by those that live longer than 0.56 ps. These medians follow whichever modes still carry the heat, so more scattering can raise them.", "By frequency, in steps of 50 cm⁻¹ from zero, the shares of the heat are 67, 17, 5, 0, 0, 0 and 7%, with 4% above 350. By branch, counted from the lowest at each wavevector, the first 6 carry 19, 27, 22, 3, 2 and 1%, and the other 36 together 27%.", "These are the 8 modes with the largest shares of the heat on this mesh of 630 wavevectors, each with its number of equivalent wavevectors, its frequency, speed and lifetime, and their joint share: branch 3 at q = (1/5, 0, 0), ×2, 20 cm⁻¹, 3.5 km/s, 3.7 ps, 3.3%; branch 2 at q = (1/5, 0, 0), ×2, 11 cm⁻¹, 2.9 km/s, 5.2 ps, 3.2%; branch 3 at q = (1/5, 0, −1/7), ×2, 22 cm⁻¹, 3.2 km/s, 3.6 ps, 3.1%; branch 3 at q = (0, 0, 1/7), ×2, 27 cm⁻¹, 3.8 km/s, 2.0 ps, 2.4%; branch 3 at q = (0, 1/9, 0), ×2, 19 cm⁻¹, 3.1 km/s, 2.8 ps, 2.3%; branch 3 at q = (0, 1/9, 1/7), ×4, 30 cm⁻¹, 3.4 km/s, 1.4 ps, 2.2%; branch 1 at q = (1/5, 1/9, 0), ×4, 13 cm⁻¹, 2.4 km/s, 2.1 ps, 1.7%; branch 3 at q = (1/5, 1/9, −1/7), ×4, 28 cm⁻¹, 3.0 km/s, 1.3 ps, 1.6%. The modes nearest Γ also stand for the longer waves that the mesh misses, so their shares, and those of the lowest frequencies, depend on the mesh. The four-phonon rates are sampled at random, so the lifetime and share of a mode that is scattered mostly that way can be far off.", "It would be 94% higher without four-phonon scattering, the same with one isotope of each element, and the same by relaxation times, which treat every collision as resisting the flow. Tunnelling between modes gives 79% of it, or 0.39 W/(m K), which is left out of the shares of the heat above. Our own correction for the longest sound waves, which phono3py's mesh samples poorly, gives 3% of the conductivity. In grains of 100 nm, whose walls scatter every phonon, it is 0.49 W/(m K), or 100% as much. That includes 0.39 W/(m K) of tunnelling, which was calculated again with the walls' scattering added to the modes' widths. Of the heat in those grains, tunnelling aside, half is carried below 34 cm⁻¹ and nine tenths below 322, and the lowest three branches carry 67%. With tunnelling, the conductivity within such a grain is 0.49 W/(m K) along a, 0.48 along b and 0.49 along c. Tunnelling isn't calculated again for the mean values without four-phonon scattering and with one isotope of each element, but is held at 0.39 W/(m K).", "By the fitted force constants, the lowest optical mode at Γ is 42 cm⁻¹, moving the atoms mostly along b, with 71% of its kinetic energy on Rb (52% on Rb2 and 18% on Rb1), 16% on O (13% on O3) and 14% on Mo; and the lowest mode of the waves that double the cell, at q = (0, 0, 1/2), is 17 cm⁻¹, moving the atoms mostly along a, with 52% of its kinetic energy on Rb (27% on Rb2 and 24% on Rb1), 28% on Mo and 20% on O. Under 40 cm⁻¹ the fit can be off by tens of cm⁻¹, and can hide a weak instability. A mode can be low because its atoms are heavy, so these shares needn't show which atom is held most loosely.", "At 600 K its phonons are strongly damped. Heat then also shifts their frequencies, which is left out, and can change the value by a third or more. The widths and the four-phonon share may be too high, and the conductivity too low, since the crystal has stiff bonds, with phonons up to 906 cm⁻¹, and where such bonds swing, as in a molecular ion, this method can overstate four-phonon scattering.", "A separate calculation of its harmonic spectrum, by frozen waves, found no imaginary mode at its own wavevectors."]}, "run_times": {"this_property": ["Drawing of randomly displaced supercells: 2 s on 4 vCPUs (AMD EPYC).", "r²SCAN single point, 64 runs: from 11 s (42 atoms, 2 k-points) to 23 s (56 atoms, 4 k-points) on 4 vCPUs (AMD EPYC), summing to 20 min.", "r²SCAN single point, 40 runs: from 8 s (42 atoms, 2×2×2 k-mesh) to 18 s (70 atoms, 4 k-points) on 16 vCPUs (AMD EPYC), summing to 7.5 min.", "r²SCAN DFPT permittivity and Born charges with their ground state (14 atoms, 36 k-points, further k-points of its own for the field's response): 11 s on 16 vCPUs (AMD EPYC).", "phono3py and FourPhonon, phonon Boltzmann transport with three-phonon scattering and randomly sampled four-phonon processes, after a fit of force constants to given forces (14 atoms, 630 three-phonon q-points): 6.0 min on 16 vCPUs (AMD EPYC).", "Together these used 4.9 vCPU-hours."]}}